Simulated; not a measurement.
{"formula": "Nb2CS", "space_group": "P6_3/mmc", "property": "shifts of the vibrations at Γ with pressure", "method": {"name": "harmonic modes at Γ, from force constants by perturbation theory in r²SCAN, in cells with 2% less and more volume, with the shape and atoms relaxed", "program": "The DFT code, with our own scripts for the modes and their slopes", "known_error": "In our only test on a metal, Sb, the slope was nearly twice the measured one, while in 14 insulators without moments, half of 62 measured slopes, all under 10 cm⁻¹ per GPa, were met within 0.4."}, "notes": ["A Grüneisen parameter is −d ln ν/d ln V, and a slope is that times the frequency over the bulk modulus, both at zero pressure and 0 K.", "In our tests, two codes' Grüneisen parameters differed by up to 0.15 for lines above 170 cm⁻¹, and mostly by up to 0.4 for those from 90 to 150, and none under 90 was compared. For a line near 90 cm⁻¹ that pressure softens fast, they were −5.9 and −4.4.", "In our tests on 20 non-magnetic metals in r²SCAN, 1.5 times the k-points along each axis changed the highest line's Grüneisen parameter by 3% or less in 18, and by 10 and 14% in the other two.", "The k-points can move a metal's low modes far: in our tests a denser mesh raised one by half in one metal, and made a large imaginary one real in another."], "caution": "Some of these results are doubtful; see the notes after them.", "values": {"highest_mode_slope_cm-1_per_GPa": 3.6, "highest_mode_gruneisen_parameter": 1.1, "least_gruneisen_parameter_of_modes_from_50_cm-1": 0.78, "modes": [{"frequency_cm-1": 89, "symmetry": "E2u", "allowed_in": "neither Raman nor infrared", "gruneisen_parameter": 2.5, "slope_cm-1_per_GPa": 1.1, "kinetic_energy_and_motion": "Nb 94%"}, {"frequency_cm-1": 134, "symmetry": "B2u", "allowed_in": "neither Raman nor infrared", "gruneisen_parameter": 2.4, "slope_cm-1_per_GPa": 1.6, "kinetic_energy_and_motion": "Nb 98%"}, {"frequency_cm-1": 162, "symmetry": "E2g", "allowed_in": "Raman", "gruneisen_parameter": 1.5, "slope_cm-1_per_GPa": 1.3, "kinetic_energy_and_motion": "Nb 78%, S 22%"}, {"frequency_cm-1": 192, "symmetry": "E1g", "allowed_in": "Raman", "gruneisen_parameter": 1.45, "slope_cm-1_per_GPa": 1.4, "kinetic_energy_and_motion": "Nb 100%"}, {"frequency_cm-1": 232, "symmetry": "B1g", "allowed_in": "neither Raman nor infrared", "gruneisen_parameter": 1.61, "slope_cm-1_per_GPa": 1.9, "kinetic_energy_and_motion": "Nb 77%, S 23%"}, {"frequency_cm-1": 250, "symmetry": "A2u", "allowed_in": "infrared", "gruneisen_parameter": 3.29, "slope_cm-1_per_GPa": 4.2, "kinetic_energy_and_motion": "S 75%, Nb 18%"}, {"frequency_cm-1": 257, "symmetry": "E2g", "allowed_in": "Raman", "gruneisen_parameter": 1.98, "slope_cm-1_per_GPa": 2.6, "kinetic_energy_and_motion": "S 78%, Nb 22%"}, {"frequency_cm-1": 266, "symmetry": "E1u", "allowed_in": "infrared", "gruneisen_parameter": 1.94, "slope_cm-1_per_GPa": 2.6, "kinetic_energy_and_motion": "S 86%"}, {"frequency_cm-1": 269, "symmetry": "A1g", "allowed_in": "Raman", "gruneisen_parameter": 1.17, "slope_cm-1_per_GPa": 1.6, "kinetic_energy_and_motion": "Nb 100%"}, {"frequency_cm-1": 326, "symmetry": "B1g", "allowed_in": "neither Raman nor infrared", "gruneisen_parameter": 2.85, "slope_cm-1_per_GPa": 4.8, "kinetic_energy_and_motion": "S 77%, Nb 23%"}, {"frequency_cm-1": 482, "symmetry": "B2u", "allowed_in": "neither Raman nor infrared", "gruneisen_parameter": 0.79, "slope_cm-1_per_GPa": 1.9, "kinetic_energy_and_motion": "C 98%; stretches Nb–C"}, {"frequency_cm-1": 507, "symmetry": "A2u", "allowed_in": "infrared", "gruneisen_parameter": 0.78, "slope_cm-1_per_GPa": 2.0, "kinetic_energy_and_motion": "C 88%; stretches Nb–C"}, {"frequency_cm-1": 644, "symmetry": "E1u", "allowed_in": "infrared", "gruneisen_parameter": 1.09, "slope_cm-1_per_GPa": 3.6, "kinetic_energy_and_motion": "C 94%; stretches Nb–C"}, {"frequency_cm-1": 644, "symmetry": "E2u", "allowed_in": "neither Raman nor infrared", "gruneisen_parameter": 1.1, "slope_cm-1_per_GPa": 3.6, "kinetic_energy_and_motion": "C 94%; stretches Nb–C"}], "bulk_modulus_GPa": 195, "percent_change_of_axes_for_1_percent_of_volume": {"a": 0.4, "c": 0.2}}, "structure": {"cell": {"a": 3.325, "c": 11.542}, "sites": [["Nb", "4f", "1/3", "2/3", 0.5941], ["C", "2a", 0, 0, 0], ["S", "2c", "1/3", "2/3", 0.25]], "relaxed_in": "r²SCAN", "starting_structure": "a calculated one from the Materials Project"}, "ground_state": {"method": "r²SCAN", "program": "dft", "energy_above_hull_meV_per_atom": 18, "magnetic_order": "none"}, "notes_on_the_results": {"notes": ["If it's really a metal, free electrons largely hide the infrared lines.", "A separate calculation of its harmonic spectrum, by frozen waves, found no imaginary mode at its own wavevectors."]}, "run_times": {"this_property": ["r²SCAN relaxation in a fixed cell, 7 runs (8 atoms, 1,125 k-points): from 6 s (1 step) to 11 s (3 steps) on 16 vCPUs (AMD EPYC), summing to 60 s.", "r²SCAN DFPT Γ-point phonons with their ground state, 3 runs (8 atoms, 1,125 k-points): 3.1 to 3.4 min each on 16 vCPUs (AMD EPYC), summing to 9.8 min.", "Together these used 2.9 vCPU-hours."]}}